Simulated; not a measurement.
{"material": "amorphous HfO₂", "defect": "Pd in place of Hf", "method": "These results are calculated by density functional theory, in the hybrid HSE06 unless a key names another functional. The film is modelled by 6 periodic cells, with no surface, which were chosen from 12 for a low energy and a wide gap. First the learned potential PET-MAD-S 1.6 quenched them from the melt at about 70 K/ps, with springs to keep hot anions from pairing. r²SCAN then aged each by keeping whichever of over 100 local disturbances lowered it, and r²SCAN+rVV10 relaxed it to zero stress. Plain r²SCAN then relaxed its atoms once more. Each site is a random Hf atom of a cell. The film only relaxes about the defect, and isn't melted or annealed with it, so an impurity that was there during growth may be bonded otherwise. Our plane-wave PAW DFT code relaxed each charge at fixed volume and spin, first in r²SCAN (500 eV) from distorted starts and from the neighbouring charges' structures, and then in HSE06 (450 eV) from the best of those, at Γ. Spin–orbit coupling and zero-point motion are left out. Charged cells have Kumagai and Oba's correction, and vertical levels that of Gake et al., both in our own code, with the film's dielectric constants from perturbation theory in r²SCAN, at Γ in one to three of its cells.", "known_error": "In our tests, mostly on vacancies, H and main-group guests in oxides and nitrides, a site's thermodynamic level in HSE06 moved by 0.05 eV in VASP at the same structures (root mean square), by 0.2 in a cell four times as large, and by 0.2 with 60% more starts, which moved a mean of six sites by 0.1. Most hardly moved, and a few by 1 eV or more. Those starts moved HSE06's vertical levels by 0.4 eV, and formation energies in both HSE06 and r²SCAN by 0.2, apart from two sites in Si₃N₄. Where we compared them, HSE06's gaps of such cells lay from about 1.5 eV under measured ones (SiO₂ and AlN) to about 1 over (Nb₂O₅), so whether a level near an edge is in a real film's gap isn't settled.", "check_against_measurements": "In HSE06, eleven vertical levels in amorphous oxides were 0.9 eV from measured absorption, photoemission and detrapping energies (root mean square), which misses our bar of 0.6, though an absorption also has the attraction that these leave out. The error in a change was 1.2 eV, against 2.1 for predicting none. HSE06's thermodynamic levels in two silicate glasses failed against redox potentials in melts: under 80% of pairs were in order, and changes were worse than predicting none. A melt compensates each charge and these cells don't, and the errors follow the defect's charge, by about 1 eV for each unit.", "definitions": "A level is the Fermi level at which two relaxed charges are equal in energy, whatever barrier lies between them. A vertical level keeps the atoms of its first charge, and has no attraction between electron and hole. Each method's edges are its own highest filled and lowest empty levels of the same cell with nothing added. They can be tail states, and they and the film's own traps can lie on the miscoordinated atoms that a fast quench leaves. U is the level at which a charge gains an electron less that at which it loses one. It is given only at sites where every carrier is on or beside the defect, and the spin on the Pd changes in both steps with no bond between anions made or broken, so its mean needn't be the difference of the mean levels. A carrier counts as spread if under about half of it lies in a sphere of 15 atoms' volume. So small a cell can't hold a shallow, hydrogen-like state. A state with no unpaired electron is spin-restricted. Each method has its own state of each charge, which is the lowest that it found, except that one with a spread carrier has to be 0.7 eV lower to count, and one with a carrier trapped elsewhere 0.5 eV. Charges that weren't tried can be lower, as the film itself can trap further carriers. A bond is any contact within 0.45 Å of the covalent radii's sum that no third atom bridges at over 80°. Formation energies have the Fermi level at the method's own valence edge, and exchange atoms with fcc Pd and hcp Hf. They leave out what the glass itself gained, where undoing the defect shows a gain. If the Pd held all the change, its formal valence would be the charge plus 4. An atom's spin or share is that in its Voronoi cell.", "charges_tried": ["+1", "0", "−1", "−2", "−3", "−4"], "site": "6 of 6", "place_angstrom": [6.71, 10.39, 2.45], "bonds_of_the_Hf_that_was_there_in_r2scan": "O at 2.09, O at 2.09, O at 2.10, O at 2.12, O at 2.22, O at 2.24, O at 2.26 Å", "the_host_cells_atoms_by_number_of_bonds_in_r2scan": {"Hf": {"5": 1, "6": 12, "7": 19, "8": 4}, "O": {"2": 3, "3": 42, "4": 25, "5": 2}}, "structure_before_relaxing_made_from_the_r2scan_host": {"lattice_angstrom": [[11.318, 0.218, -0.187], [0.216, 10.967, -0.018], [-0.187, -0.018, 10.689]], "positions_angstrom": {"Hf1": [10.1, 7.27, 6.88], "Hf2": [10.08, 7.34, -0.16], "Hf3": [4.22, 4.71, 1.27], "Hf4": [3.18, 8.56, 7.41], "Hf5": [4.3, 5.72, 5.97], "Hf6": [0.74, 1.91, 9.26], "Hf7": [3.31, 7.65, 10.53], "Hf8": [9.92, 6.94, 3.65], "Hf9": [4.31, 1.42, 3.61], "Hf10": [8.03, 4.73, 6.18], "Hf11": [7.99, 10.23, 10.1], "Hf12": [1.18, 5.61, 9.34], "Hf13": [7.8, 1.91, 4.42], "Hf14": [5.63, 3.45, 8.88], "Hf15": [8.94, 9.8, 5.06], "Hf16": [10.22, 3.78, 3.94], "Hf17": [-0.33, 9.79, 8.67], "Hf18": [8.78, 4.35, 9.51], "Hf19": [6.57, 7.14, 8.35], "Hf20": [2.04, 3.28, 3.38], "Hf21": [1.45, 6.5, 2.17], "Hf22": [1.15, 5.49, 5.66], "Hf23": [7.9, 4.55, 2.11], "Hf24": [3.75, 8.6, 3.21], "Hf25": [6.62, 7.55, 4.53], "Hf26": [10.22, 2.08, 1.03], "Hf27": [1.9, 0.21, 1.03], "Hf28": [3.78, 1.9, 6.77], "Hf29": [4.54, -0.04, 9.56], "Hf30": [0.54, 1.5, 5.99], "Hf31": [6.94, 7.34, 1.05], "Hf32": [6.18, 10.42, 6.59], "Hf33": [1.08, 9.06, 5.13], "Hf34": [10.05, 9.96, 1.89], "Hf35": [8.76, 1.84, 7.6], "O36": [9.69, 5.17, 2.56], "O37": [3.11, 9.21, 5.15], "O38": [9.78, 5.43, 5.28], "O39": [1.72, 8.12, 3.36], "O40": [7.88, 0.41, 6.14], "O41": [3.01, 9.28, 1.21], "O42": [3.91, 9.16, 9.28], "O43": [-0.02, 0.03, 1.91], "O44": [1.46, 3.71, 9.03], "O45": [4.67, 6.93, 7.61], "O46": [5.22, 1.12, 5.49], "O47": [6.82, 5.11, 8.75], "O48": [8.09, 9.11, 1.48], "O49": [5.84, 8.35, 2.53], "O50": [0.67, 3.43, 5.29], "O51": [7.43, 2.56, 8.99], "O52": [6.85, 9.63, 4.55], "O53": [2.89, 4.73, 4.82], "O54": [10.83, 1.2, 7.48], "O55": [6.56, 8.44, 6.69], "O56": [8.64, 3.49, 0.59], "O57": [6.64, 10.46, 8.54], "O58": [4.18, 3.32, 2.84], "O59": [8.41, 6.46, 7.53], "O60": [6.31, 1.42, 3.07], "O61": [10.65, 7.96, 8.67], "O62": [4.65, 7.15, 4.48], "O63": [10.56, 7.67, 1.81], "O64": [8.84, 0.55, 0.82], "O65": [4.28, 10.51, 7.26], "O66": [7.81, 4.04, 4.18], "O67": [8.43, 6.07, 0.42], "O68": [6.09, 5.48, 1.71], "O69": [6.28, 10.68, 0.41], "O70": [13.85, 1.58, 2.38], "O71": [8.97, 2.56, 2.78], "O72": [8.68, 7.77, 5.19], "O73": [9.27, 3.87, 7.57], "O74": [4.69, 10.48, 3.01], "O75": [0.48, 5.53, 3.71], "O76": [0.31, 5.68, 7.47], "O77": [3.1, 5.57, 10.33], "O78": [8.67, 10.98, 3.39], "O79": [-0.68, 5.29, -0.74], "O80": [1.95, 1.55, 7.47], "O81": [4.43, 3.86, 7.11], "O82": [10.03, 2.55, 9.59], "O83": [2.17, 4.61, 1.87], "O84": [4.95, 3.51, 10.67], "O85": [4.87, 1.65, 8.45], "O86": [10.4, 9.15, 3.78], "O87": [9.76, 2.22, 5.3], "O88": [2.78, 1.97, 4.98], "O89": [3.51, 6.84, 1.9], "O90": [2.57, 6.8, 6.28], "O91": [0.65, 10.94, 4.84], "O92": [10.21, 9.42, -0.15], "O93": [1.0, 6.91, 0.3], "O94": [5.38, 7.29, 10.3], "O95": [8.98, 0.03, 8.69], "O96": [7.32, 2.83, 6.29], "O97": [11.37, 7.46, 5.24], "O98": [12.01, 2.19, 11.05], "O99": [2.2, 7.41, 8.86], "O100": [10.13, 9.39, 6.61], "O101": [0.15, 2.76, 2.81], "O102": [7.8, 8.15, 9.74], "O103": [3.03, 0.9, 10.38], "O104": [7.86, 6.76, 3.06], "O105": [1.33, 9.34, 7.2], "O106": [0.72, -0.22, 9.83], "O107": [6.39, 5.84, 5.77], "Pd108": [6.71, 10.39, 2.45]}}, "gap_in_hse06_ev": 5.61, "gap_in_r2scan_ev": 4.49, "levels": [{"charges": "+1/0", "above_valence_edge_in_hse06_ev": 1.09, "below_conduction_edge_in_hse06_ev": 4.52, "above_valence_edge_in_r2scan_ev": 0.45, "notes_on_hse06": ["Here a carrier lies mainly on the film's atoms beyond the defect's first neighbours at charge +1, in a trap that the film has anyway or that the defect made."]}, {"charges": "0/−1", "above_valence_edge_in_hse06_ev": 1.59, "below_conduction_edge_in_hse06_ev": 4.02, "above_valence_edge_in_r2scan_ev": 1.06}, {"charges": "−1/−2", "above_valence_edge_in_hse06_ev": 1.91, "below_conduction_edge_in_hse06_ev": 3.7, "above_valence_edge_in_r2scan_ev": 1.39}, {"charges": "−2/−3", "above_valence_edge_in_hse06_ev": 2.99, "below_conduction_edge_in_hse06_ev": 2.62, "above_valence_edge_in_r2scan_ev": 2.26}, {"charges": "−3/−4", "above_valence_edge_in_hse06_ev": 3.47, "below_conduction_edge_in_hse06_ev": 2.14, "above_valence_edge_in_r2scan_ev": 2.56}], "vertical_levels": [{"from_charge": "0", "to_charge": "−1", "above_valence_edge_in_hse06_ev": 3.15, "below_conduction_edge_in_hse06_ev": 2.46}, {"from_charge": "−1", "to_charge": "0", "above_valence_edge_in_hse06_ev": 0.12, "below_conduction_edge_in_hse06_ev": 5.49}, {"from_charge": "−1", "to_charge": "−2", "above_valence_edge_in_hse06_ev": 3.32, "below_conduction_edge_in_hse06_ev": 2.29}, {"from_charge": "−2", "to_charge": "−1", "above_valence_edge_in_hse06_ev": 0.69, "below_conduction_edge_in_hse06_ev": 4.92}, {"from_charge": "−2", "to_charge": "−3", "above_valence_edge_in_hse06_ev": 5.1, "below_conduction_edge_in_hse06_ev": 0.51}, {"from_charge": "−3", "to_charge": "−2", "above_valence_edge_in_hse06_ev": 1.26, "below_conduction_edge_in_hse06_ev": 4.35}, {"from_charge": "−3", "to_charge": "−4", "above_valence_edge_in_hse06_ev": 4.71, "below_conduction_edge_in_hse06_ev": 0.9}, {"from_charge": "−4", "to_charge": "−3", "above_valence_edge_in_hse06_ev": 2.31, "below_conduction_edge_in_hse06_ev": 3.3}], "u_by_charge_in_hse06_ev": {"−1": 0.32, "−2": 1.08, "−3": 0.48}, "states_in_hse06": [{"charge": "+1", "unpaired_electrons": 1, "carriers": "some trapped elsewhere in the film", "lowest_of_the_charges_tried_at_fermi_levels": "below 1.09 eV", "formation_energy_in_r2scan_ev": 10.53, "correction_included_in_hse06_ev": -0.03, "bonds_of_the_added_Pd": "O at 1.95, O at 1.97, O at 2.00, O at 2.02, O at 2.08, O at 2.12 Å", "atoms_with_most_spin": [{"atom": "O98", "spin": 0.58, "from_the_added_atom_angstrom": 6.4, "bonds": "Hf at 2.07, Hf at 2.12, Hf at 2.44 Å"}, {"atom": "O82", "spin": 0.38, "from_the_added_atom_angstrom": 6.5, "bonds": "Hf at 2.13, Hf at 2.24, Hf at 2.37, Hf at 2.71 Å"}], "other_minima": [{"uncorrected_energy_over_this_in_hse06_ev": 0.64, "unpaired_electrons": 1}, {"uncorrected_energy_over_this_in_hse06_ev": 0.76, "unpaired_electrons": 3}, {"uncorrected_energy_over_this_in_hse06_ev": 0.95, "unpaired_electrons": 1, "carriers": "on or beside the defect"}, {"uncorrected_energy_over_this_in_hse06_ev": 2.01, "unpaired_electrons": 3}, {"uncorrected_energy_over_this_in_hse06_ev": 2.1, "unpaired_electrons": 3, "carriers": "on or beside the defect"}], "unpaired_electrons_tried_in_either_method": [1, 3, 5], "starts": {"HSE06": 6, "r²SCAN": 18}, "largest_force_ev_per_angstrom": 0.013, "relaxed_positions_of_atoms_that_moved_over_0.15_angstrom": {"Hf2": [10.32, 7.36, -0.07], "Hf6": [1.0, 1.84, 9.15], "Hf11": [7.86, 10.36, 10.16], "Hf18": [8.84, 4.48, 9.45], "Hf22": [1.17, 5.36, 5.81], "Hf28": [3.68, 2.45, 6.57], "Hf29": [4.36, 0.02, 9.43], "Hf30": [0.57, 1.39, 5.9], "Hf31": [6.93, 7.43, 0.9], "Hf32": [6.1, 10.6, 6.65], "Hf34": [9.9, 10.19, 1.98], "O42": [3.61, 9.25, 9.39], "O44": [1.62, 3.67, 8.76], "O45": [4.73, 7.15, 7.53], "O46": [5.07, 1.32, 5.52], "O48": [7.91, 9.36, 1.54], "O49": [5.71, 8.32, 2.37], "O52": [6.82, 9.62, 4.29], "O53": [2.99, 4.33, 5.38], "O55": [6.71, 8.67, 6.62], "O56": [8.7, 3.67, 0.54], "O57": [6.55, 10.78, 8.59], "O58": [4.2, 3.4, 2.97], "O60": [6.32, 1.22, 3.04], "O61": [10.58, 8.11, 8.7], "O63": [10.78, 7.38, 1.89], "O64": [8.8, 0.71, 0.79], "O65": [4.3, 10.29, 7.34], "O67": [8.56, 6.29, 0.36], "O69": [6.02, 10.64, 0.4], "O70": [13.92, 1.68, 2.14], "O74": [4.51, 10.42, 3.19], "O75": [0.76, 5.27, 3.79], "O78": [8.98, 11.18, 3.59], "O80": [2.04, 1.54, 7.31], "O81": [4.7, 4.14, 7.28], "O82": [10.26, 2.6, 9.66], "O85": [4.65, 1.78, 8.26], "O86": [10.25, 9.04, 3.68], "O88": [2.66, 1.82, 4.82], "O91": [0.59, 10.83, 4.74], "O92": [9.94, 9.35, 0.09], "O93": [1.17, 6.94, 0.28], "O98": [11.93, 2.49, 10.95], "O99": [2.26, 7.26, 8.81], "O102": [7.49, 8.35, 9.68], "O103": [2.74, 1.0, 10.15], "O106": [0.56, -0.2, 9.9], "O107": [6.47, 5.98, 5.91], "Pd108": [6.31, 10.17, 2.41]}}, {"charge": "0", "unpaired_electrons": 0, "carriers": "on or beside the defect", "lowest_of_the_charges_tried_at_fermi_levels": "above 1.09 eV and below 1.59 eV", "formation_energy_in_r2scan_ev": 10.98, "bonds_of_the_added_Pd": "O at 1.95, O at 1.97, O at 2.00, O at 2.02, O at 2.08, O at 2.12 Å", "other_minima": [{"uncorrected_energy_over_this_in_hse06_ev": 0.34, "unpaired_electrons": 0}], "unpaired_electrons_tried_in_either_method": [0, 2, 4], "starts": {"HSE06": 2, "r²SCAN": 22}, "largest_force_ev_per_angstrom": 0.019, "relaxed_positions_of_atoms_that_moved_over_0.15_angstrom": {"Hf2": [10.3, 7.34, -0.06], "Hf11": [7.87, 10.34, 10.18], "Hf22": [1.17, 5.37, 5.8], "Hf28": [3.66, 2.44, 6.61], "Hf29": [4.36, 0.02, 9.46], "Hf31": [6.93, 7.43, 0.92], "Hf32": [6.12, 10.6, 6.68], "Hf34": [9.92, 10.18, 2.0], "O42": [3.64, 9.23, 9.39], "O44": [1.56, 3.67, 8.89], "O45": [4.73, 7.14, 7.54], "O46": [5.08, 1.32, 5.57], "O47": [6.81, 5.16, 8.9], "O48": [7.92, 9.34, 1.55], "O49": [5.71, 8.32, 2.4], "O52": [6.83, 9.62, 4.3], "O53": [2.99, 4.34, 5.37], "O55": [6.71, 8.67, 6.63], "O56": [8.72, 3.65, 0.54], "O57": [6.56, 10.78, 8.61], "O58": [4.23, 3.4, 3.0], "O60": [6.35, 1.21, 3.06], "O63": [10.78, 7.39, 1.9], "O65": [4.3, 10.3, 7.34], "O67": [8.55, 6.28, 0.39], "O69": [6.03, 10.64, 0.42], "O70": [13.97, 1.66, 2.23], "O74": [4.54, 10.42, 3.23], "O75": [0.7, 5.3, 3.8], "O78": [9.0, 11.17, 3.6], "O81": [4.65, 4.15, 7.3], "O84": [4.97, 3.38, 10.78], "O85": [4.64, 1.78, 8.29], "O86": [10.26, 9.03, 3.71], "O88": [2.68, 1.81, 4.87], "O92": [9.94, 9.33, 0.1], "O93": [1.16, 6.93, 0.3], "O99": [2.26, 7.27, 8.82], "O102": [7.48, 8.33, 9.7], "O103": [2.78, 0.96, 10.16], "O106": [0.58, -0.26, 9.89], "O107": [6.46, 5.97, 5.9], "Pd108": [6.32, 10.17, 2.43]}}, {"charge": "−1", "unpaired_electrons": 1, "carriers": "on or beside the defect", "lowest_of_the_charges_tried_at_fermi_levels": "above 1.59 eV and below 1.91 eV", "formation_energy_in_r2scan_ev": 12.03, "correction_included_in_hse06_ev": 0.19, "bonds_of_the_added_Pd": "O at 1.95, O at 1.98, O at 2.03, O at 2.08, O at 2.32 Å", "atoms_with_most_spin": [{"atom": "Pd108", "spin": 0.61}, {"atom": "O49", "spin": 0.21, "from_the_added_atom_angstrom": 2.0, "bonds": "Pd at 2.03, Hf at 2.14, Hf at 2.19, Hf at 2.34 Å"}], "other_minima": [{"uncorrected_energy_over_this_in_hse06_ev": 0.08, "unpaired_electrons": 1}, {"uncorrected_energy_over_this_in_hse06_ev": 1.0, "unpaired_electrons": 3}], "unpaired_electrons_tried_in_either_method": [1, 3], "starts": {"HSE06": 3, "r²SCAN": 25}, "largest_force_ev_per_angstrom": 0.013, "relaxed_positions_of_atoms_that_moved_over_0.15_angstrom": {"Hf2": [10.3, 7.34, -0.12], "Hf3": [4.26, 4.89, 1.24], "Hf6": [0.89, 1.83, 9.27], "Hf9": [4.52, 1.57, 3.46], "Hf10": [8.01, 4.7, 6.33], "Hf11": [7.85, 10.32, 10.15], "Hf13": [7.75, 1.84, 4.62], "Hf23": [7.57, 3.91, 2.3], "Hf34": [9.84, 10.17, 1.97], "Hf35": [8.79, 1.86, 7.8], "O36": [9.22, 5.11, 2.73], "O46": [5.46, 1.18, 5.36], "O47": [6.87, 5.07, 8.57], "O48": [7.9, 9.3, 1.45], "O49": [5.66, 8.23, 2.5], "O51": [7.45, 2.57, 9.16], "O57": [6.59, 10.72, 8.52], "O58": [4.17, 3.46, 2.7], "O60": [6.46, 2.15, 3.01], "O63": [10.67, 7.34, 1.85], "O66": [7.82, 3.92, 4.41], "O67": [8.53, 6.3, 0.06], "O68": [6.25, 5.42, 1.87], "O69": [6.1, 10.82, 0.37], "O70": [13.98, 1.64, 2.27], "O71": [9.05, 2.47, 2.88], "O74": [4.61, 10.53, 3.14], "O75": [0.35, 5.38, 3.69], "O78": [8.77, 11.12, 3.57], "O79": [-0.53, 5.24, -0.67], "O80": [1.97, 1.6, 7.31], "O84": [5.09, 3.69, 10.67], "O85": [4.72, 1.76, 8.48], "O88": [3.09, 2.12, 4.81], "O92": [9.92, 9.32, 0.07], "O93": [1.14, 6.99, 0.29], "O94": [5.21, 7.03, 10.55], "O96": [7.33, 2.78, 6.56], "O100": [10.26, 9.38, 6.47], "O102": [7.26, 8.38, 9.72], "O103": [2.79, 0.88, 10.15], "O104": [7.88, 7.21, 3.01], "O106": [0.59, -0.32, 9.93], "Pd108": [6.36, 10.12, 2.31]}}, {"charge": "−2", "unpaired_electrons": 0, "carriers": "on or beside the defect", "lowest_of_the_charges_tried_at_fermi_levels": "above 1.91 eV and below 2.99 eV", "formation_energy_in_r2scan_ev": 13.43, "correction_included_in_hse06_ev": 0.6, "bonds_of_the_added_Pd": "O at 1.97, O at 1.98, O at 2.03, O at 2.04 Å", "other_minima": [{"uncorrected_energy_over_this_in_hse06_ev": 0.33, "unpaired_electrons": 2}, {"uncorrected_energy_over_this_in_hse06_ev": 0.41, "unpaired_electrons": 2}], "unpaired_electrons_tried_in_either_method": [0, 2], "starts": {"HSE06": 3, "r²SCAN": 28}, "largest_force_ev_per_angstrom": 0.023, "relaxed_positions_of_atoms_that_moved_over_0.15_angstrom": {"Hf2": [10.28, 7.35, -0.11], "Hf3": [4.27, 4.92, 1.23], "Hf6": [0.9, 1.83, 9.27], "Hf9": [4.53, 1.52, 3.38], "Hf10": [8.0, 4.71, 6.33], "Hf11": [7.81, 10.36, 10.1], "Hf13": [7.73, 1.84, 4.6], "Hf23": [7.57, 3.92, 2.31], "Hf28": [3.84, 1.87, 6.61], "Hf29": [4.44, 0.03, 9.42], "Hf34": [9.78, 10.18, 1.95], "Hf35": [8.79, 1.86, 7.78], "O36": [9.23, 5.12, 2.73], "O46": [5.48, 1.16, 5.3], "O47": [6.89, 5.04, 8.56], "O48": [7.82, 9.29, 1.32], "O49": [5.71, 8.22, 2.7], "O51": [7.45, 2.55, 9.15], "O52": [6.89, 9.62, 4.71], "O55": [6.43, 8.45, 6.8], "O57": [6.6, 10.75, 8.46], "O58": [4.16, 3.44, 2.65], "O60": [6.45, 2.22, 3.02], "O63": [10.66, 7.34, 1.85], "O64": [8.81, 0.7, 0.78], "O65": [4.29, 10.65, 7.14], "O66": [7.85, 3.93, 4.41], "O67": [8.49, 6.33, 0.05], "O68": [6.25, 5.43, 1.92], "O69": [6.18, 11.18, 0.22], "O70": [13.95, 1.67, 2.22], "O74": [4.47, 10.5, 3.01], "O75": [0.36, 5.39, 3.69], "O78": [8.76, 11.13, 3.57], "O79": [-0.54, 5.25, -0.68], "O80": [1.98, 1.63, 7.28], "O81": [4.5, 3.83, 6.97], "O84": [5.11, 3.75, 10.64], "O85": [4.67, 1.79, 8.46], "O86": [10.29, 9.09, 3.66], "O88": [3.11, 2.09, 4.76], "O92": [9.93, 9.33, 0.06], "O94": [5.19, 7.03, 10.62], "O96": [7.32, 2.79, 6.55], "O100": [10.28, 9.39, 6.46], "O102": [7.2, 8.43, 9.67], "O103": [2.77, 0.87, 10.14], "O104": [7.92, 7.25, 3.02], "O106": [0.58, -0.32, 9.93], "Pd108": [6.06, 9.98, 1.87]}}, {"charge": "−3", "unpaired_electrons": 1, "carriers": "on or beside the defect", "lowest_of_the_charges_tried_at_fermi_levels": "above 2.99 eV and below 3.47 eV", "formation_energy_in_r2scan_ev": 15.69, "correction_included_in_hse06_ev": 1.02, "bonds_of_the_added_Pd": "O at 2.04, O at 2.06 Å", "atoms_with_most_spin": [{"atom": "Pd108", "spin": 0.78}], "other_minima": [{"uncorrected_energy_over_this_in_hse06_ev": 0.07, "unpaired_electrons": 1}], "unpaired_electrons_tried_in_either_method": [1, 3], "starts": {"HSE06": 2, "r²SCAN": 22}, "largest_force_ev_per_angstrom": 0.048, "relaxed_positions_of_atoms_that_moved_over_0.15_angstrom": {"Hf2": [9.82, 7.5, -0.22], "Hf3": [4.37, 4.76, 1.49], "Hf4": [3.25, 8.41, 7.37], "Hf12": [0.93, 5.71, 9.25], "Hf13": [7.9, 1.79, 4.53], "Hf14": [5.44, 3.59, 9.42], "Hf16": [10.15, 3.85, 3.82], "Hf18": [8.64, 4.47, 9.51], "Hf23": [7.51, 3.87, 2.14], "Hf31": [6.87, 7.4, 1.29], "Hf35": [8.66, 1.86, 7.82], "O36": [9.18, 5.18, 2.62], "O37": [3.06, 9.13, 5.33], "O39": [1.77, 7.98, 3.46], "O40": [8.03, 0.37, 6.18], "O44": [1.36, 3.84, 9.17], "O47": [6.65, 5.01, 8.65], "O48": [8.42, 8.8, 1.03], "O49": [5.72, 8.28, 2.64], "O51": [7.38, 2.67, 9.16], "O52": [6.94, 9.64, 4.76], "O53": [2.85, 4.83, 4.67], "O55": [6.42, 8.5, 6.93], "O56": [8.81, 3.63, 0.63], "O57": [6.76, 10.95, 8.45], "O59": [8.41, 6.32, 7.6], "O60": [6.42, 2.02, 3.1], "O61": [10.8, 7.84, 8.69], "O63": [10.7, 7.39, 1.68], "O65": [4.37, 10.69, 7.3], "O66": [7.84, 3.88, 4.27], "O67": [8.13, 6.28, -0.08], "O68": [6.22, 5.55, 2.08], "O69": [6.28, 10.22, 0.08], "O74": [4.4, 10.47, 3.26], "O75": [0.33, 5.42, 3.62], "O76": [0.21, 5.58, 7.38], "O77": [4.0, 4.81, 10.22], "O78": [8.89, 11.04, 3.5], "O79": [-0.76, 5.41, -0.62], "O80": [1.92, 1.74, 7.43], "O81": [4.38, 3.87, 6.95], "O84": [5.8, 3.41, 11.39], "O85": [4.61, 1.93, 8.71], "O86": [10.37, 9.03, 3.67], "O87": [9.85, 2.29, 5.19], "O89": [3.62, 6.76, 1.82], "O92": [10.43, 9.49, -0.21], "O93": [1.5, 6.86, 0.25], "O96": [7.38, 2.72, 6.4], "O99": [2.44, 7.1, 8.84], "O101": [0.12, 2.88, 2.66], "O102": [8.06, 8.4, 9.18], "O103": [3.35, 0.78, 10.72], "O104": [7.94, 7.31, 3.09], "O105": [1.37, 9.16, 7.31], "O106": [0.87, -0.12, 9.71], "Pd108": [6.53, 11.61, 1.56]}}, {"charge": "−4", "unpaired_electrons": 0, "carriers": "on or beside the defect", "lowest_of_the_charges_tried_at_fermi_levels": "above 3.47 eV", "formation_energy_in_r2scan_ev": 18.25, "correction_included_in_hse06_ev": 1.63, "bonds_of_the_added_Pd": "O at 2.04, O at 2.06, Hf at 2.58 Å", "unpaired_electrons_tried_in_either_method": [0, 2], "starts": {"HSE06": 1, "r²SCAN": 22}, "largest_force_ev_per_angstrom": 0.016, "relaxed_positions_of_atoms_that_moved_over_0.15_angstrom": {"Hf2": [9.84, 7.49, -0.2], "Hf9": [4.49, 1.36, 3.39], "Hf13": [7.79, 1.84, 4.58], "Hf23": [7.6, 4.0, 2.3], "Hf28": [3.85, 1.83, 6.6], "Hf31": [6.85, 7.32, 1.28], "Hf34": [9.87, 10.06, 1.9], "Hf35": [8.81, 1.89, 7.74], "O36": [9.3, 5.11, 2.65], "O37": [2.97, 9.05, 5.29], "O46": [5.47, 1.17, 5.32], "O47": [6.85, 5.03, 8.46], "O48": [8.29, 8.83, 1.13], "O49": [5.7, 8.19, 2.65], "O52": [6.93, 9.62, 4.72], "O55": [6.41, 8.42, 6.82], "O57": [6.63, 10.67, 8.45], "O58": [4.08, 3.38, 2.67], "O60": [6.45, 2.38, 3.1], "O62": [4.6, 7.19, 4.62], "O63": [10.58, 7.41, 1.74], "O65": [4.29, 10.64, 7.11], "O66": [7.94, 3.96, 4.39], "O67": [8.22, 6.2, -0.01], "O68": [6.13, 5.38, 1.87], "O69": [6.17, 10.54, 0.16], "O74": [4.33, 10.42, 3.42], "O75": [0.33, 5.44, 3.68], "O78": [8.85, 11.1, 3.54], "O79": [-0.68, 5.39, -0.57], "O80": [1.99, 1.67, 7.36], "O81": [4.48, 3.8, 6.97], "O84": [5.02, 3.73, 10.58], "O86": [10.32, 9.06, 3.68], "O88": [2.98, 2.02, 4.82], "O90": [2.55, 6.64, 6.35], "O93": [1.25, 7.09, 0.29], "O96": [7.34, 2.8, 6.5], "O102": [7.92, 8.38, 9.31], "O103": [2.86, 0.91, 10.19], "O104": [7.86, 7.04, 3.11], "Pd108": [6.49, 12.0, 1.54]}}]}